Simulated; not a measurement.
{"formula": "NdBi2O4Br", "space_group": "P4/mmm", "property": "point defect", "of": {"defect": "N on O's site"}, "method": {"name": "r²SCAN supercell at one k-point, searched from several starting structures in PBEsol, corrected for its size, and set against HSE06's band edges", "program": "VASP 6.6.1, with our DFT code for the band edges and the permittivity, our DFT code for the search for higher spins, and pydefect 0.10.1 for the correction", "known_error": "Twenty-four acceptors' levels were 0.26 eV from measured ones on average, and mostly too deep; formation energies were 0.5 eV off for Schottky and Frenkel pairs, nearly all in halides, and a like calculation of neutral oxygen vacancies was 0.8 eV off."}, "notes": ["Charges from +3 to −1 were calculated, in a supercell of 64 atoms whose images lie 11.2 Å apart. There, at one mean-value k-point, away from Γ, VASP relaxed 19 defect structures with PBEsol, and then, with r²SCAN, the best at each charge that the defect held. A relaxation stops, often at its first step in the second functional, once it is predicted to gain under 4 meV more in the first or 8 meV in the second, and that gain is counted. One that runs out of steps may have up to 50 meV left. The size correction (after Kumagai and Oba) uses a static permittivity of 15 to 35 by axis.", "The competing phases have Nd only as trivalent, so a real phase with another valence could raise the defect's least cost.", "The remaining notes are on the crystal's structure and ground state.", "Nd is calculated as trivalent, with its 4f electrons held in the core, so their moment and levels are left out. Its PAW file is pslibrary's, regenerated with an added f projector that was set by agreement with VASP.", "The gap in r²SCAN is typically 20 to 30% too narrow, by our tests.", "With spin–orbit coupling a gap in r²SCAN is usually too narrow, so it needn't be nearer the real one than the gap without.", "The ground state's values with spin–orbit coupling are our DFT code's without it, plus the changes that VASP finds in r²SCAN, since our DFT code can't add it with our PAW files that hold 4f electrons in the core."], "caution": "Some of these results are doubtful; see the notes after them.", "structure": {"cell": {"a": 3.945, "c": 9.344}, "sites": [["Nd", "1a", 0, 0, 0], ["Bi", "2h", 0.5, 0.5, 0.272], ["O", "4i", 0, 0.5, 0.1571], ["Br", "1b", 0, 0, 0.5]], "relaxed_in": "r²SCAN", "starting_structure": "a measured one from the Crystallography Open Database"}, "values": {"host_band_gap_eV": 2.14, "stable_charges": null, "transition_levels": [{"charges": "+3/+2", "above_valence_band_eV": null, "below_conduction_band_eV": null}, {"charges": "+2/+1", "above_valence_band_eV": null, "below_conduction_band_eV": null}, {"charges": "+1/0", "above_valence_band_eV": null, "below_conduction_band_eV": null}, {"charges": "0/-1", "above_valence_band_eV": null, "below_conduction_band_eV": null}], "formation_energy_with_fermi_level_at_valence_band_top_eV": {"+3": null, "+2": null, "+1": null, "0": 3.4, "-1": 4.81}, "formation_energy_with_fermi_level_in_mid_gap_eV": null, "growth_for_these_energies": {"favours_the_defect": "most", "chemical_potentials_from_elements_at_0_K_eV": {"N": -1.03, "O": -2.46}, "in_equilibrium_with": ["elemental Bi", "N₂ gas at 1000 K and 1 bar", "solid NdOBr from the Materials Project"]}, "unpaired_electrons": {"+3": null, "+2": null, "+1": 0, "0": 1, "-1": 0}, "capture_of_a_carrier": {"charge_before": -1, "captures": "hole", "zero_phonon_line_eV": 1.41, "relaxation_energy_eV": null, "mean_phonon_energy_meV": null, "huang_rhys_factor": null, "classical_barrier_to_nonradiative_capture_eV": null, "emission_peak_if_radiative_eV": null, "emission_width_at_300_K_eV": null}}, "ground_state": {"method": "r²SCAN", "program": "our DFT code", "energy_above_hull_meV_per_atom": 0, "magnetic_order_without_4f_moments": "none"}, "notes_on_the_results": {"notes": ["Aligned by the mean electrostatic potential, HSE06's valence-band top lies 0.41 eV below r²SCAN's, and its conduction-band bottom 0.12 eV above r²SCAN's, whose gap is 1.61 eV with the supercell's settings. These values leave out spin–orbit coupling, which narrows the ground state's gap by 0.17 eV. The 4f electrons of Nd are held in the core, so any band edge, level or trapping that they would bring is left out. Unless it is said below, a deep level stays put while those edges move, so its depth changes by that edge's shift.", "At a charge of −1, it has 2 Bi at 2.16 Å and 2 Nd at 2.43 Å, where O had 2 Bi at 2.25 Å and 2 Nd at 2.46 Å. At a charge of 0, with one unpaired electron and 69% of the atoms' spin on one N, it has 2 Bi at 2.25 Å and 2 Nd at 2.56 Å, where O had 2 Bi at 2.25 Å and 2 Nd at 2.46 Å. At a charge of +2, with one unpaired electron and 63% of the atoms' spin on one N, it has 1 O at 1.36 Å, 1 Bi at 2.21 Å and 1 Nd at 2.46 Å, where O had 2 Bi at 2.25 Å and 2 Nd at 2.46 Å (of which 1 Nd is now 3.55 Å away and 1 Bi is now 3.60 Å away), and lies 1.4 Å off the site. At a charge of +3, with two unpaired electrons and 82% of the atoms' spin on one N and one O, it has 1 O at 1.28 Å, 1 Bi at 2.36 Å and 1 Nd at 2.63 Å, where O had 2 Bi at 2.25 Å and 2 Nd at 2.46 Å (of which 1 Nd is now 3.74 Å away and 1 Bi is now 3.57 Å away), and lies 1.5 Å off the site, and one Bi atom has moved 0.8 Å away from the defect's site.", "At a charge of +1 it or the atoms near it can rearrange, but the best such structure that was found misses being stable by 0.57 eV where it comes nearest: it has 1 O at 1.55 Å, 2 Bi at 2.31 Å and 2 Nd at 2.56 to 2.65 Å, where O had 2 Bi at 2.25 Å and 2 Nd at 2.46 Å, and one O atom has moved 1.1 Å towards the defect's site.", "Where a closed shell's last filled and first empty orbitals lay close in energy and were at least partly localised, our DFT code relaxed it in r²SCAN both without spin and as a triplet. For the charge of +3, where they lay 0.75 eV apart, the triplet was then relaxed in VASP too, and there it lies 0.60 eV lower than the closed shell, and so takes its place. No state with opposed spins and no net moment was sought.", "At a charge of −1 the defect can capture a hole from the valence-band top, which frees 1.41 eV. The energy that the atoms then give to phonons is uncertain, since before they move the captured carrier may lie partly in a band, so it isn't given, and nor is what follows from it. Any error in HSE06's gap passes into these energies.", "The closed shell at a charge of +1 came out unstable beside a stable open one, from whose structure it wasn't started. So a lower form or spin of it may have been missed, and its energy and levels aren't settled.", "These numbers aren't settled, and are only for information. With the Fermi level at the valence-band top, the formation energy came out at 2.72 eV at a charge of +1.", "Br₂, N₂ and O₂ are taken as no richer than at 1000 K and 1 bar, and all else is at 0 K. With the Fermi level near enough to the valence-band top its energy is below zero, so it would form until it had pushed the Fermi level back.", "No charge more positive than +3 was calculated, though it may reach one, so a level may be missing, and the formation energy too high. Each charge's spin was chosen at a k-point that splits degenerate levels, and in PBEsol unless another came close there or a triplet was run as above, so a higher one may be the true one. Only the nearest neighbours are listed, so longer bonds may be left out.", "With two or more holes, this defect may have a lower structure than the search found, since the atoms around it can then bond or move in more ways than were tried. So the values that this is likeliest to change aren't given, and the others are for the structures that were found.", "The remaining notes are on the crystal's structure and ground state.", "The ground state's band edges weren't searched for again with spin–orbit coupling, so its gap with that may be too wide."]}, "run_times": {"this_property": ["Our DFT code, r²SCAN single point, 2 runs (8 atoms): 5 s (64 k-points) and 6 s (256 k-points) on 4 vCPUs (Intel Xeon).", "Our DFT code, HSE06 single point with band energies (8 atoms, 64 k-points, bands at 1 k-point): 20 s on 16 vCPUs (Intel Xeon).", "Our DFT code, r²SCAN single point with band energies (8 atoms, 128 k-points, bands at 4 k-points): 5 s on 4 vCPUs (AMD EPYC).", "Our DFT code, r²SCAN DFPT Γ-point phonons, permittivity and Born charges with their ground state (8 atoms, 100 k-points, 400-point k-mesh for the field's response in a reduced basis, 1,176-point k-mesh for the sum of the electric susceptibility): 61 s on 16 vCPUs (AMD EPYC).", "pydefect, finite-size charge corrections, 24 runs: 2 to 4 s each on 4 vCPUs, summing to 60 s.", "Our DFT code, r²SCAN relaxation of a supercell's atoms, to compare its spins, 2 runs (64 atoms, 1 k-point): 6.2 min (6 steps) and 19 min (spin-polarised, 8 steps) on 4 vCPUs (Intel Xeon).", "Its runs, timed or not, include those on the perfect crystal, and any on an element, but not those behind its hull of competing phases."]}}